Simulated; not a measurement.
{"step": "Ni(EtCp)2* → Ni(EtCp)* + (EtCp)*", "abbreviations": {"EtCp": "ethylcyclopentadienyl, C7H9"}, "face": "Ni₂Al₃(10-11)", "about": "Part of a network of reactions for the thermal atomic layer deposition of Ni2Al3 on itself. The slab was cut from the crystal at rev-vdW-DF2's lattice (a = 4.023, c = 4.895 Å), and is 8.5 Å thick, with its lowest 56% of atoms held and Al outermost. In rev-vdW-DF2 it had the lowest surface energy of 27 endings of 9 low-index faces that aren't polar, each in its smallest cell, at chemical potentials midway between those of the film's equilibria with its two neighbouring solids. In rev-vdW-DF2's tests of this slab with Cl, CO and an adatom, a finer k-mesh than the energies' moved an energy of adsorption by up to 0.01 eV (0.9%), a wider cell (where the site was the same) by 0.01 eV (0.9%), and more held layers by 0.04 eV (2.9%), where the percentages are of those energies' mean size.", "method": "Plane-wave PAW DFT in our DFT code. rev-vdW-DF2 made the structures and vibrations, from starts that learned potentials proposed, and r²SCAN+rVV10, optB88-vdW and RPBE are single points on those structures. optB88-vdW is close kin to rev-vdW-DF2, so their agreement shows little, and RPBE has no dispersion, so it binds large fragments too weakly. A star marks what is adsorbed. Each fragment is alone in its cell on a clean face, where a film that grows is crowded and rough. Energies are electronic, with no zero-point energy unless they say so. The slab is Al96Ni48, with its lowest 80 atoms held, in a cell of 1.93 nm² by 30 Å, with a dipole correction. Its k-mesh is 2×2 shifted for structures and 3×3 for energies, which are extrapolated from a Gaussian smearing of 0.2 eV. Each energy had a search for lower electronic states. rev-vdW-DF2's also tested for a magnet, and the other methods have spin only where it found one. Wavenumbers are with the slab held still, so by the reduced mass the stretch of a bond to one of its atoms is too low, by up to about half where that atom is much the lighter. Reactants and products are each at their lowest found, and apart, from runs that aren't among those timed here. For a metal complex that any cycle doses, a whole silane, H2, O2, O3 and N2O, that is only among the forms in which it lands from the gas. Free molecules and solids were relaxed in rev-vdW-DF2 too, in cells and meshes of their own, and each method has one cutoff for them and the slab. Atoms count as bonded within 1.22 times the sum of their covalent radii plus 0.1 Å, and hollows of different stacking aren't told apart.", "search": "The learned potential PET-MAD began 32 scans, and refined the lowest, which it also tried at 24 other places. Another learned potential climbed from 32 copies of the lowest tops. DFT tried 2 of the lowest paths, and a lower one may exist. Moves between sites and conformers are taken to be faster than the step. One calculator jumped between all these structures, which is the likely cause of any warning on its trajectory's energy.", "known_errors": ["Against 15 barriers of small molecules on Ru, Rh, Ir and NiAl, derived from measurements (three are those of functionals that match molecular beams, one of them RPBE), the mean absolute error was 0.41 eV (46% of the mean size) in rev-vdW-DF2, 0.50 (55%) in r²SCAN+rVV10, 0.35 (39%) in optB88-vdW and 0.16 (18%) in RPBE. On average rev-vdW-DF2 put the 7 from the gas 0.56 eV (77%) too low, the 5 splittings on the surface 0.29 eV (31%) too low and the 3 recombinations 0.28 eV (22%) too high. In rev-vdW-DF2, 29 differences between them of over 0.2 eV (0.87 on average) were 58% off, and 86% had the right sign. So rev-vdW-DF2 missed our pass mark (0.2 eV and 25%, with differences under 50% off and 85% right in sign). RPBE met it. Trends between faces are barely tested. No measured case had a halogen, a precursor or a large ligand, or was on Mo or a silicide.", "In all 26 whole reactions that were checked against tabulated enthalpies (of metal halides, carbonyls and RuO₄), all four methods put the way from the gaseous precursor to the film too far uphill, by a mean 1.6 to 1.9 eV a molecule (47% to 57% of the mean size). Their spread doesn't show this error, and how it's shared among the steps is unknown.", "A random 162 steps were searched again on PET-MAD alone, about three times as hard and from another seed. In rev-vdW-DF2 its top was over 0.1 eV lower (about 14% of a typical barrier) in 24, and that much higher in 11. Only 10 of the lower ones were converged saddles that lead to the products, and those were at most 0.5 eV lower.", "As a test of the program alone, VASP made r²SCAN+rVV10 single points on the same structures for 1099 steps of smaller fragments without spin. Its barriers differed from our DFT code's by a mean 0.004 eV (0.6% of their mean size), and by at most 0.03."], "outcome": "The top is a saddle that was converged on DFT's forces, with a negative curvature along its mode. DFT relaxations from its two sides gave the structures before and after it. Those could stop at 0.05 eV/Å, so either may be a shelf and no true minimum. It's the highest point of a path of several stages, not all of which DFT followed. The saddle's mode hardly changes the reacting Ni–C distance, so it's mainly another motion, such as a turn, a slide or an approach to the slab.", "top_above_the_reactants_eV": {"rev-vdW-DF2": 0.87, "r²SCAN+rVV10": 0.73, "optB88-vdW": 0.87, "RPBE": 1.15, "range": "0.42 eV, 46% of their mean size (0.14 eV without RPBE)"}, "top_above_the_free_molecule_eV": {"rev-vdW-DF2": -1.22, "r²SCAN+rVV10": -1.06, "optB88-vdW": -1.33, "RPBE": 0.46, "range": "1.79 eV, 176% of their mean size (0.27 eV without RPBE)", "signs": "differ, but only by RPBE's"}, "reaction_energy_eV": {"rev-vdW-DF2": -3.23, "r²SCAN+rVV10": -3.41, "optB88-vdW": -3.24, "RPBE": -2.78, "range": "0.63 eV, 20% of their mean size (0.18 eV without RPBE)", "signs": "agree"}, "rates": {"about": "By transition-state theory, at kT/h over the highest in free energy of the top and the two sides, with no tunnelling, diffusion or count of equivalent paths. Where two fragments meet, a constant is per site, and is to be multiplied by both coverages. The adsorbate's atoms vibrate harmonically on a rigid slab, with imaginary modes and those under 50 cm⁻¹ raised to that, which understates the entropy of what is loosely bound.", "°C": [200, 300, 400], "forward": {"rev-vdW-DF2_zero_point_change_to_the_top_eV": -0.14, "rev-vdW-DF2_prefactor_over_the_top_at_300_°C_per_s": "1.3e+13", "log10_rate_constant_per_s": {"rev-vdW-DF2": [5.2, 6.6, 7.6], "r²SCAN+rVV10": [6.6, 7.8, 8.7], "optB88-vdW": [5.2, 6.7, 7.7], "RPBE": [2.2, 4.2, 5.6], "range": [4.4, 3.6, 3.1], "range_without_RPBE": [1.4, 1.2, 1.1]}}, "backward": {"rev-vdW-DF2_zero_point_change_to_the_top_eV": -0.11, "rev-vdW-DF2_prefactor_over_the_top_at_300_°C_per_s": "2.6e+13", "log10_rate_constant_per_s": {"rev-vdW-DF2": [-29.3, -21.8, -16.5], "r²SCAN+rVV10": [-29.6, -22.1, -16.7], "optB88-vdW": [-29.3, -21.8, -16.5], "RPBE": [-27.4, -20.2, -15.2], "range": [2.2, 1.9, 1.5], "range_without_RPBE": [0.3, 0.3, 0.2]}}, "from_the_gas": {"about": "Of an ideal gas that is trapped at every collision, and then either leaves or takes this step, on 15 sites a nm².", "collisions_per_site_and_s_at_10_Pa": [5200.0, 4700.0, 4300.0], "log10_chance_per_collision": {"rev-vdW-DF2": [0.0, 0.0, 0.0], "r²SCAN+rVV10": [0.0, 0.0, 0.0], "optB88-vdW": [0.0, 0.0, 0.0], "RPBE": [-11.0, -10.2, -9.7], "range": [11.0, 10.2, 9.7], "range_without_RPBE": [0.0, 0.0, 0.0]}}}, "in_rev-vdW-DF2": {"apart": {"Ni(EtCp)2*": "C to 1 Al (×2)", "Ni(EtCp)*": "Ni to 4 Al", "(EtCp)*": "C to 1 Al (×3)"}, "along_the_path": {"before": {"eV_against_the_top_on_the_structures_mesh": -0.49, "parting_Ni1–C30_Å": 2.08, "bonded": "C to 1 Al (×2)"}, "top": {"eV_against_the_top_on_the_structures_mesh": 0.0, "parting_Ni1–C30_Å": 2.2, "bonded": "C to 1 Al (×4)"}, "after": {"eV_against_the_top_on_the_structures_mesh": -2.81, "parting_Ni1–C30_Å": 3.46, "bonded": "Ni to 4 Al and 1 Ni; C to 1 Al (×4)"}}, "at_the_top": {"bonds_to_the_slab_Å": {"C26–Al(s)": [2.2], "C28–Al(s)": [2.06], "C30–Al(s)": [2.01], "C32–Al(s)": [2.48]}, "own_bonds_Å": {"C2–C6": 1.53, "Ni1–C9": 2.11, "C6–C9": 1.5, "Ni1–C10": 2.15, "C9–C10": 1.44, "Ni1–C12": 2.17, "C10–C12": 1.42, "Ni1–C14": 2.11, "C12–C14": 1.43, "Ni1–C16": 2.09, "C9–C16": 1.44, "C14–C16": 1.44, "C18–C22": 1.54, "C22–C25": 1.49, "C25–C26": 1.45, "C26–C28": 1.54, "Ni1–C30": 2.2, "C28–C30": 1.57, "Ni1–H31": 1.69, "C30–H31": 1.18, "Ni1–C32": 2.21, "C25–C32": 1.4, "C30–C32": 1.51}, "bader_charge_e": -1.9, "bader_charges_e": {"Ni1": 0.48, "C2": 0.03, "C6": 0.07, "C9": -0.09, "C10": -0.11, "C12": -0.1, "C14": -0.13, "C16": -0.14, "C18": 0.04, "C22": 0.05, "C25": -0.04, "C26": -0.46, "C28": -0.55, "C30": -0.62, "C32": -0.35}, "work_function_eV": {"clean": 3.88, "with_it": 3.63}, "moment_of_the_cell_μB": 0.88, "largest_move_of_a_slab_atom_Å": 0.36, "wavenumbers_cm-1": "65i 37 54 64 65 69 74 82 85 112 135 153 161 191 210 218 232 246 272 307 333 343 370 413 470 513 558 573 577 618 634 643 712 720 744 751 762 774 793 808 811 818 847 882 898 910 946 962 967 985 1004 1016 1024 1033 1035 1037 1047 1120 1164 1181 1187 1213 1229 1241 1276 1287 1322 1333 1341 1352 1355 1387 1402 1413 1419 1429 1430 1441 1443 1451 1458 2211 2883 2892 2902 2902 2915 2916 2933 2949 2978 3004 3005 3017 3018 3109 3122 3128 3143", "structure_Å": "Ni1 0.00 0.00 3.11; C2 1.22 -3.42 3.59; H3 1.61 -2.81 2.75; H4 1.79 -3.14 4.49; H5 1.42 -4.47 3.37; C6 -0.28 -3.17 3.78; H7 -0.65 -3.83 4.59; H8 -0.83 -3.48 2.87; C9 -0.65 -1.75 4.10; C10 -0.03 -0.89 5.07; H11 0.84 -1.14 5.67; C12 -0.75 0.34 5.11; H13 -0.52 1.19 5.75; C14 -1.82 0.26 4.16; H15 -2.55 1.03 3.96; C16 -1.77 -1.04 3.55; H17 -2.49 -1.45 2.85; C18 1.80 3.98 4.74; H19 1.16 3.20 5.18; H20 1.54 4.94 5.20; H21 2.84 3.74 5.00; C22 1.61 4.04 3.21; H23 2.25 4.85 2.80; H24 0.57 4.31 2.98; C25 1.97 2.74 2.58; C26 3.31 2.32 2.24; H27 4.14 2.75 2.81; C28 3.28 0.80 2.02; H29 3.75 0.26 2.86; C30 1.76 0.46 1.87; H31 1.53 -0.46 2.57; C32 1.05 1.73 2.24; H33 -0.04 1.88 2.25; Al(s) 3.53 3.13 0.20; Al(s) 4.13 0.32 0.21; Al(s) 1.27 -0.13 0.01; Al(s) 0.85 2.61 -0.07"}}, "notes": ["Ni(EtCp)2* is taken as it lands from the gas, with no full bond from its Ni to the slab. A form with one may be much lower, and may be the one in which it lands on another face.", "Whatever has over nine atoms other than H is in a wider cell than the rest. Each energy is taken against its own cell's clean slab."], "doubts": ["Some of these results are doubtful; see the notes after them."], "notes_on_the_results": {"doubts": ["The top has a moment in r²SCAN+rVV10 that differs from rev-vdW-DF2's by over 2 μB, so that energy may include the slab's own magnetism."]}, "run_times": ["a search for a fragment's poses with the learned potential PET-MAD (177 atoms): 2,624 s on 16 vCPUs (Intel Xeon).", "a search for a step's saddles with the learned potential PET-MAD (177 atoms): 4,668 s on 16 vCPUs (AMD EPYC).", "rev-vdW-DF2 search for a saddle and its ends in our DFT code, with the learned potential PET-MAD choosing the steps (177 atoms): 3,844 s on 16 vCPUs (AMD EPYC).", "rev-vdW-DF2 relaxation of a slab in our DFT code (144 atoms): 128 s on 16 vCPUs (Intel Xeon).", "a run of our DFT code that needed more memory (144 atoms): 572 s on 16 vCPUs (Intel Xeon).", "rev-vdW-DF2 single point on a slab in our DFT code, with a search for lower electronic states, 2 runs (144 to 177 atoms): 315 to 515 s each on 32 vCPUs (AMD EPYC).", "r²SCAN+rVV10 single point on a slab in our DFT code, with a search for lower electronic states (144 atoms): 364 s on 16 vCPUs (Intel Xeon).", "optB88-vdW single point on a slab in our DFT code, with a search for lower electronic states (144 atoms): 301 s on 16 vCPUs (Intel Xeon).", "RPBE single point on a slab in our DFT code, with a search for lower electronic states (144 atoms): 268 s on 16 vCPUs (Intel Xeon).", "rev-vdW-DF2 single point on a slab in our DFT code, with a search for lower electronic states (144 atoms): 91 s on 16 vCPUs (Intel Xeon).", "searches for saddles and their ends with a learned potential, and not DFT (177 atoms): 46 s on one shared H100.", "r²SCAN+rVV10 single point on a slab in our DFT code, with a search for lower electronic states (177 atoms): 810 s on 32 vCPUs (AMD EPYC).", "optB88-vdW single point on a slab in our DFT code, with a search for lower electronic states (177 atoms): 314 s on 32 vCPUs (AMD EPYC).", "RPBE single point on a slab in our DFT code, with a search for lower electronic states (177 atoms): 197 s on 32 vCPUs (AMD EPYC).", "rev-vdW-DF2 force constants of an adsorbate by finite differences in our DFT code, 6 runs (177 atoms): 1,516 to 2,791 s each on 16 vCPUs (AMD EPYC, Intel Xeon)."]}